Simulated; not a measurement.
{"material": "amorphous La₀.₇Mg₀.₃O₁.₃₅ on 4H-SiC", "family": "amorphous insulators on GaN and silicon carbide", "design": {"channel": "4H-SiC", "host": "La", "guest": "Mg", "share": 0.3, "nitrogen": 0}, "what": "one periodic stack of amorphous La₀.₇Mg₀.₃O₁.₃₅ and 4H-SiC(0001), with two interfaces", "formula": "La28Mg12C120H24O66Si120", "method": "Quenched from the melt with the learned potential PET-MAD, and partly relaxed in r²SCAN with the channel's inner planes held. The barriers use this stack's line-up, HSE06 edges for the channel, and dielectric-dependent PBE0 edges for the vibrating glass. The channel is two mirrored halves, whose backs are capped with hydrogen and face each other across a gap.", "check_against_measurements": {"summary": "Barriers for holes were compared with 18 photoemission values from three groups, mostly of simple oxides on GaN. A change of insulator within one group's values was 0.63 eV off, against 1.03 eV for predicting no change, but among the metal oxides alone it was hardly better than predicting no change. Barriers for electrons failed the same check (1.6 eV off, no better than no change), and oxynitrides, the interface's own dipole and the other properties are unchecked.", "properties": {"barrier for holes": {"bar": "missed, with an error in a change of 0.63 eV, where 0.5 was allowed and predicting no change gives 1.03", "least_change_taken_as_resolved": "0.65 eV"}}, "failed": {"barrier for electrons": "an error in a change of 1.63 eV, against a bar of 0.50 and 1.60 for predicting no change"}}, "known_limit": "Against 12 measured cases on GaN and SiC, ten of this method's conduction edges were within about 0.8 eV, as often high as low. MgO's was about 3 eV too low, and that of an oxide of Al and Ti 1.5 eV too high. So a change in the barrier for electrons between insulators was no better than predicting none.", "caveats": ["By our own rule, a cell is partly crystallised if its cations' strongest Bragg peak is over half a perfect crystal's. Glassy ones have 0.15 to 0.4 of it, and some lie between.", "The hybrid's gaps of these glasses can miss those of real films by about 2 eV either way. Silica's is 9.9 eV against a measured 8.9 (Afanas'ev and Stesmans, 2000), and MgO's barriers on GaN are 2.3 eV for holes and 0.1 for electrons, against a measured 1.2 and 2.8 (Supardan and colleagues, 2019)."], "quench_ps": 13.8, "partly_crystallised": false, "strongest_bragg_peak_of_the_cations": 0.296, "barriers_ev": {"electrons": -0.347, "holes": 2.399}, "r2scan_gap_at_one_k_point_ev": 1.765, "largest_force_left_ev_angstrom": 0.098, "structure_from_learned_potential": {"lattice_angstrom": [[9.228, 5.328, 0.0], [-9.228, 5.328, 0.0], [0.0, 0.0, 47.383]], "sites_fractional": [["Si", 0.0034, 0.5008, 0.579], ["Si", 0.1677, 0.8356, 0.5801], ["Si", 0.0062, 0.0047, 0.5783], ["Si", 0.1673, 0.3341, 0.5788], ["Si", 0.3352, 0.6661, 0.5802], ["Si", 0.3345, 0.17, 0.5741], ["Si", 0.5046, 0.5034, 0.579], ["Si", 0.6713, 0.8361, 0.5807], ["Si", 0.4964, 0.0033, 0.5784], ["Si", 0.6664, 0.3312, 0.5789], ["Si", 0.8351, 0.6686, 0.5801], ["Si", 0.83, 0.1643, 0.5785], ["C", 0.1698, 0.6695, 0.566], ["C", 0.3307, 0.9998, 0.5642], ["C", 0.168, 0.1702, 0.5639], ["C", 0.3354, 0.5009, 0.5655], ["C", 0.5021, 0.8355, 0.5668], ["C", 0.5037, 0.3368, 0.5646], ["C", 0.6699, 0.6698, 0.5658], ["C", 0.8359, 0.0005, 0.5655], ["C", 0.6652, 0.1661, 0.5647], ["C", 0.8343, 0.5007, 0.5662], ["C", 0.0014, 0.8341, 0.5659], ["C", 0.9993, 0.3321, 0.5653], ["Si", 0.1674, 0.6674, 0.5259], ["Si", 0.3325, 0.9995, 0.5248], ["Si", 0.1668, 0.1673, 0.5246], ["Si", 0.3336, 0.5004, 0.5257], ["Si", 0.5005, 0.8334, 0.5262], ["Si", 0.5006, 0.3339, 0.5249], ["Si", 0.6674, 0.6676, 0.5258], ["Si", 0.8334, 0.9997, 0.5257], ["Si", 0.6665, 0.1666, 0.5253], ["Si", 0.8335, 0.5003, 0.5259], ["Si", 0.9999, 0.8329, 0.5258], ["Si", 0.9998, 0.3331, 0.5256], ["C", 0.1667, 0.5, 0.5121], ["C", 0.3333, 0.8333, 0.5121], ["C", 0.1667, 1.0, 0.5121], ["C", 0.3333, 0.3333, 0.5121], ["C", 0.5, 0.6667, 0.5121], ["C", 0.5, 0.1667, 0.5121], ["C", 0.6667, 0.5, 0.5121], ["C", 0.8333, 0.8333, 0.5121], ["C", 0.6667, 1.0, 0.5121], ["C", 0.8333, 0.3333, 0.5121], ["C", 0.0, 0.6667, 0.5121], ["C", 0.0, 0.1667, 0.5121], ["Si", 0.1667, 0.5, 0.4721], ["Si", 0.3333, 0.8333, 0.4721], ["Si", 0.1667, 1.0, 0.4721], ["Si", 0.3333, 0.3333, 0.4721], ["Si", 0.5, 0.6667, 0.4721], ["Si", 0.5, 0.1667, 0.4721], ["Si", 0.6667, 0.5, 0.4721], ["Si", 0.8333, 0.8333, 0.4721], ["Si", 0.6667, 1.0, 0.4721], ["Si", 0.8333, 0.3333, 0.4721], ["Si", 0.0, 0.6667, 0.4721], ["Si", 0.0, 0.1667, 0.4721], ["C", 0.1667, 0.6667, 0.4588], ["C", 0.3333, 0.0, 0.4588], ["C", 0.1667, 0.1667, 0.4588], ["C", 0.3333, 0.5, 0.4588], ["C", 0.5, 0.8333, 0.4588], ["C", 0.5, 0.3333, 0.4588], ["C", 0.6667, 0.6667, 0.4588], ["C", 0.8333, 0.0, 0.4588], ["C", 0.6667, 0.1667, 0.4588], ["C", 0.8333, 0.5, 0.4588], ["C", 0.0, 0.8333, 0.4588], ["C", 0.0, 0.3333, 0.4588], ["Si", 0.1667, 0.6667, 0.4189], ["Si", 0.3333, 0.0, 0.4189], ["Si", 0.1667, 0.1667, 0.4189], ["Si", 0.3333, 0.5, 0.4189], ["Si", 0.5, 0.8333, 0.4189], ["Si", 0.5, 0.3333, 0.4189], ["Si", 0.6667, 0.6667, 0.4189], ["Si", 0.8333, 0.0, 0.4189], ["Si", 0.6667, 0.1667, 0.4189], ["Si", 0.8333, 0.5, 0.4189], ["Si", 0.0, 0.8333, 0.4189], ["Si", 0.0, 0.3333, 0.4189], ["C", 1.0, 0.5, 0.4058], ["C", 0.1667, 0.8333, 0.4058], ["C", 0.0, 0.0, 0.4058], ["C", 0.1667, 0.3333, 0.4058], ["C", 0.3333, 0.6667, 0.4058], ["C", 0.3333, 0.1667, 0.4058], ["C", 0.5, 0.5, 0.4058], ["C", 0.6667, 0.8333, 0.4058], ["C", 0.5, 1.0, 0.4058], ["C", 0.6667, 0.3333, 0.4058], ["C", 0.8333, 0.6667, 0.4058], ["C", 0.8333, 0.1667, 0.4058], ["Si", 1.0, 0.5, 0.3658], ["Si", 0.1667, 0.8333, 0.3658], ["Si", 0.0, 0.0, 0.3658], ["Si", 0.1667, 0.3333, 0.3658], ["Si", 0.3333, 0.6667, 0.3658], ["Si", 0.3333, 0.1667, 0.3658], ["Si", 0.5, 0.5, 0.3658], ["Si", 0.6667, 0.8333, 0.3658], ["Si", 0.5, 1.0, 0.3658], ["Si", 0.6667, 0.3333, 0.3658], ["Si", 0.8333, 0.6667, 0.3658], ["Si", 0.8333, 0.1667, 0.3658], ["C", 0.1667, 0.6667, 0.3525], ["C", 0.3333, 0.0, 0.3525], ["C", 0.1667, 0.1667, 0.3525], ["C", 0.3333, 0.5, 0.3525], ["C", 0.5, 0.8333, 0.3525], ["C", 0.5, 0.3333, 0.3525], ["C", 0.6667, 0.6667, 0.3525], ["C", 0.8333, 0.0, 0.3525], ["C", 0.6667, 0.1667, 0.3525], ["C", 0.8333, 0.5, 0.3525], ["C", 0.0, 0.8333, 0.3525], ["C", 0.0, 0.3333, 0.3525], ["H", 0.1667, 0.6667, 0.3299], ["H", 0.3333, 0.0, 0.3299], ["H", 0.1667, 0.1667, 0.3299], ["H", 0.3333, 0.5, 0.3299], ["H", 0.5, 0.8333, 0.3299], ["H", 0.5, 0.3333, 0.3299], ["H", 0.6667, 0.6667, 0.3299], ["H", 0.8333, 0.0, 0.3299], ["H", 0.6667, 0.1667, 0.3299], ["H", 0.8333, 0.5, 0.3299], ["H", 0.0, 0.8333, 0.3299], ["H", 0.0, 0.3333, 0.3299], ["Si", 0.9972, 0.4996, 0.9985], ["Si", 0.1626, 0.8311, 0.9998], ["Si", 0.0021, 0.0022, 0.0022], ["Si", 0.1661, 0.3348, 0.9988], ["Si", 0.3346, 0.6674, 0.9991], ["Si", 0.3341, 0.1695, 0.0004], ["Si", 0.501, 0.5027, 0.999], ["Si", 0.6721, 0.8361, 0.9999], ["Si", 0.4989, 0.9974, 0.0005], ["Si", 0.6628, 0.3309, 0.0001], ["Si", 0.8334, 0.6689, 0.9993], ["Si", 0.8331, 0.1676, 0.0014], ["C", 0.1655, 0.6653, 0.0123], ["C", 0.3322, 0.9993, 0.0128], ["C", 0.1691, 0.1707, 0.0136], ["C", 0.3331, 0.5004, 0.0124], ["C", 0.5013, 0.8331, 0.0129], ["C", 0.5002, 0.3355, 0.0132], ["C", 0.6672, 0.6674, 0.0129], ["C", 0.8348, 0.0022, 0.0144], ["C", 0.6642, 0.1655, 0.0134], ["C", 0.8312, 0.4994, 0.0124], ["C", 0.9989, 0.8327, 0.0138], ["C", 0.0006, 0.3357, 0.013], ["Si", 0.1663, 0.6661, 0.0526], ["Si", 0.333, 0.9997, 0.053], ["Si", 0.1674, 0.168, 0.0533], ["Si", 0.3332, 0.4999, 0.0527], ["Si", 0.5001, 0.833, 0.053], ["Si", 0.5002, 0.3341, 0.0531], ["Si", 0.6667, 0.6666, 0.0529], ["Si", 0.8333, 0.0002, 0.0537], ["Si", 0.666, 0.1665, 0.0533], ["Si", 0.833, 0.5, 0.0527], ["Si", 0.9996, 0.8327, 0.0534], ["Si", 0.0006, 0.3343, 0.0529], ["C", 0.1667, 0.5, 0.0663], ["C", 0.3333, 0.8333, 0.0663], ["C", 0.1667, 1.0, 0.0663], ["C", 0.3333, 0.3333, 0.0663], ["C", 0.5, 0.6667, 0.0663], ["C", 0.5, 0.1667, 0.0663], ["C", 0.6667, 0.5, 0.0663], ["C", 0.8333, 0.8333, 0.0663], ["C", 0.6667, 1.0, 0.0663], ["C", 0.8333, 0.3333, 0.0663], ["C", 0.0, 0.6667, 0.0663], ["C", 0.0, 0.1667, 0.0663], ["Si", 0.1667, 0.5, 0.1063], ["Si", 0.3333, 0.8333, 0.1063], ["Si", 0.1667, 1.0, 0.1063], ["Si", 0.3333, 0.3333, 0.1063], ["Si", 0.5, 0.6667, 0.1063], ["Si", 0.5, 0.1667, 0.1063], ["Si", 0.6667, 0.5, 0.1063], ["Si", 0.8333, 0.8333, 0.1063], ["Si", 0.6667, 1.0, 0.1063], ["Si", 0.8333, 0.3333, 0.1063], ["Si", 0.0, 0.6667, 0.1063], ["Si", 0.0, 0.1667, 0.1063], ["C", 0.1667, 0.6667, 0.1196], ["C", 0.3333, 0.0, 0.1196], ["C", 0.1667, 0.1667, 0.1196], ["C", 0.3333, 0.5, 0.1196], ["C", 0.5, 0.8333, 0.1196], ["C", 0.5, 0.3333, 0.1196], ["C", 0.6667, 0.6667, 0.1196], ["C", 0.8333, 0.0, 0.1196], ["C", 0.6667, 0.1667, 0.1196], ["C", 0.8333, 0.5, 0.1196], ["C", 0.0, 0.8333, 0.1196], ["C", 0.0, 0.3333, 0.1196], ["Si", 0.1667, 0.6667, 0.1594], ["Si", 0.3333, 0.0, 0.1594], ["Si", 0.1667, 0.1667, 0.1594], ["Si", 0.3333, 0.5, 0.1594], ["Si", 0.5, 0.8333, 0.1594], ["Si", 0.5, 0.3333, 0.1594], ["Si", 0.6667, 0.6667, 0.1594], ["Si", 0.8333, 0.0, 0.1594], ["Si", 0.6667, 0.1667, 0.1594], ["Si", 0.8333, 0.5, 0.1594], ["Si", 0.0, 0.8333, 0.1594], ["Si", 0.0, 0.3333, 0.1594], ["C", 1.0, 0.5, 0.1726], ["C", 0.1667, 0.8333, 0.1726], ["C", 0.0, 0.0, 0.1726], ["C", 0.1667, 0.3333, 0.1726], ["C", 0.3333, 0.6667, 0.1726], ["C", 0.3333, 0.1667, 0.1726], ["C", 0.5, 0.5, 0.1726], ["C", 0.6667, 0.8333, 0.1726], ["C", 0.5, 1.0, 0.1726], ["C", 0.6667, 0.3333, 0.1726], ["C", 0.8333, 0.6667, 0.1726], ["C", 0.8333, 0.1667, 0.1726], ["Si", 1.0, 0.5, 0.2126], ["Si", 0.1667, 0.8333, 0.2126], ["Si", 0.0, 0.0, 0.2126], ["Si", 0.1667, 0.3333, 0.2126], ["Si", 0.3333, 0.6667, 0.2126], ["Si", 0.3333, 0.1667, 0.2126], ["Si", 0.5, 0.5, 0.2126], ["Si", 0.6667, 0.8333, 0.2126], ["Si", 0.5, 1.0, 0.2126], ["Si", 0.6667, 0.3333, 0.2126], ["Si", 0.8333, 0.6667, 0.2126], ["Si", 0.8333, 0.1667, 0.2126], ["C", 0.1667, 0.6667, 0.2259], ["C", 0.3333, 0.0, 0.2259], ["C", 0.1667, 0.1667, 0.2259], ["C", 0.3333, 0.5, 0.2259], ["C", 0.5, 0.8333, 0.2259], ["C", 0.5, 0.3333, 0.2259], ["C", 0.6667, 0.6667, 0.2259], ["C", 0.8333, 0.0, 0.2259], ["C", 0.6667, 0.1667, 0.2259], ["C", 0.8333, 0.5, 0.2259], ["C", 0.0, 0.8333, 0.2259], ["C", 0.0, 0.3333, 0.2259], ["H", 0.1667, 0.6667, 0.2484], ["H", 0.3333, 0.0, 0.2484], ["H", 0.1667, 0.1667, 0.2484], ["H", 0.3333, 0.5, 0.2484], ["H", 0.5, 0.8333, 0.2484], ["H", 0.5, 0.3333, 0.2484], ["H", 0.6667, 0.6667, 0.2484], ["H", 0.8333, 0.0, 0.2484], ["H", 0.6667, 0.1667, 0.2484], ["H", 0.8333, 0.5, 0.2484], ["H", 0.0, 0.8333, 0.2484], ["H", 0.0, 0.3333, 0.2484], ["O", 0.0312, 0.0205, 0.6122], ["O", 0.2877, 0.391, 0.9035], ["O", 0.1133, 0.1733, 0.8569], ["La", 0.3928, 0.814, 0.7182], ["O", 0.4548, 0.6361, 0.7312], ["O", 0.9958, 0.4627, 0.7763], ["La", 0.4527, 0.6759, 0.7834], ["O", 0.9576, 0.0593, 0.9126], ["O", 0.3216, 0.7353, 0.9017], ["La", 0.5342, 0.816, 0.9313], ["Mg", 0.085, 0.6528, 0.7552], ["La", 0.1554, 0.2663, 0.7795], ["O", 0.8476, 0.6984, 0.6853], ["O", 0.7179, 0.4528, 0.9096], ["La", 0.0653, 0.565, 0.8194], ["O", 0.3525, 0.648, 0.8319], ["O", 0.132, 0.9976, 0.6703], ["O", 0.8306, 0.1683, 0.967], ["O", 0.2921, 0.7399, 0.7661], ["La", 0.5557, 0.2066, 0.7169], ["O", 0.1305, 0.7005, 0.7119], ["O", 0.6843, 0.8454, 0.6153], ["O", 0.2523, 0.0027, 0.9135], ["O", 0.655, 0.8043, 0.8878], ["O", 0.2088, 0.4716, 0.6659], ["Mg", 0.8116, 0.4959, 0.9472], ["La", 0.4888, 0.8627, 0.8539], ["O", 0.6584, 0.3213, 0.9648], ["La", 0.7614, 0.653, 0.8715], ["O", 0.6357, 0.0215, 0.741], ["O", 0.0128, 0.7739, 0.8855], ["O", 0.4, 0.3486, 0.6603], ["O", 0.5461, 0.4157, 0.7164], ["O", 0.5117, 0.502, 0.6131], ["Mg", 0.9581, 0.1689, 0.8336], ["O", 0.659, 0.0762, 0.9103], ["La", 0.0878, 0.9018, 0.7125], ["Mg", 0.9806, 0.1523, 0.9492], ["La", 0.1688, 0.5184, 0.93], ["La", 0.7115, 0.1143, 0.7864], ["O", 0.6848, 0.8429, 0.966], ["O", 0.8327, 0.472, 0.8404], ["O", 0.0136, 0.5004, 0.6129], ["O", 0.8746, 0.8121, 0.8338], ["O", 0.3413, 0.1713, 0.9658], ["O", 0.7759, 0.1068, 0.8533], ["Mg", 0.6713, 0.1586, 0.9475], ["Mg", 0.0932, 0.2351, 0.8936], ["O", 0.1259, 0.2522, 0.7307], ["O", 0.8352, 0.0599, 0.6727], ["La", 0.3219, 0.4093, 0.7009], ["O", 0.5532, 0.4711, 0.8501], ["O", 0.5002, 0.5005, 0.9645], ["O", 0.5136, 0.127, 0.6718], ["La", 0.3169, 0.9579, 0.785], ["Mg", 0.3393, 0.4735, 0.6335], ["La", 0.9745, 0.3117, 0.6452], ["La", 0.113, 0.9631, 0.8473], ["O", 0.9098, 0.4775, 0.6643], ["O", 0.6525, 0.322, 0.6131], ["O", 0.4777, 0.0141, 0.6122], ["Mg", 0.2251, 0.8403, 0.8905], ["O", 0.8186, 0.3288, 0.7197], ["Mg", 0.7862, 0.0162, 0.8899], ["O", 0.8413, 0.6713, 0.9646], ["La", 0.3328, 0.1187, 0.6402], ["O", 0.4985, 0.9976, 0.9649], ["O", 0.3235, 0.0057, 0.7367], ["O", 0.8965, 0.9185, 0.7355], ["O", 0.2912, 0.8961, 0.8505], ["O", 0.4091, 0.8002, 0.6717], ["La", 0.6951, 0.6597, 0.7255], ["O", 0.9906, 0.3473, 0.8987], ["O", 0.6728, 0.6687, 0.7792], ["O", 0.834, 0.6717, 0.6149], ["La", 0.177, 0.6773, 0.6477], ["O", 0.0981, 0.3663, 0.8221], ["La", 0.4449, 0.3446, 0.93], ["La", 0.8746, 0.1243, 0.7183], ["O", 0.5218, 0.924, 0.8054], ["O", 0.0076, 0.0108, 0.9682], ["La", 0.318, 0.4301, 0.8486], ["O", 0.1544, 0.3301, 0.9639], ["La", 0.9156, 0.8588, 0.7847], ["Mg", 0.9213, 0.5472, 0.7021], ["O", 0.9867, 0.4988, 0.9635], ["O", 0.335, 0.6538, 0.6147], ["La", 0.9995, 0.8679, 0.9319], ["O", 0.1732, 0.0655, 0.7978], ["O", 0.6438, 0.2884, 0.776], ["O", 0.8142, 0.1547, 0.6126], ["O", 0.1763, 0.8461, 0.6146], ["La", 0.6257, 0.4603, 0.8047], ["La", 0.691, 0.4793, 0.6467], ["La", 0.7814, 0.3099, 0.8787], ["O", 0.8835, 0.6152, 0.7427], ["La", 0.8935, 0.8795, 0.6463], ["O", 0.081, 0.7684, 0.7912], ["La", 0.6016, 0.9758, 0.646], ["Mg", 0.8246, 0.4189, 0.7553], ["O", 0.1592, 0.8355, 0.9653], ["Mg", 0.3272, 0.9969, 0.9497], ["O", 0.1679, 0.329, 0.613], ["O", 0.9129, 0.09, 0.7941], ["O", 0.389, 0.4296, 0.7985], ["O", 0.339, 0.6695, 0.9646]]}, "structure_after_r2scan": {"lattice_angstrom": [[9.228, 5.328, 0.0], [-9.228, 5.328, 0.0], [0.0, 0.0, 47.383]], "sites_fractional": [["Si", 0.0021, 0.4988, 0.579], ["Si", 0.1642, 0.8313, 0.5795], ["Si", 0.0053, 0.0016, 0.5787], ["Si", 0.166, 0.3344, 0.5784], ["Si", 0.3344, 0.6655, 0.5805], ["Si", 0.3343, 0.1691, 0.5687], ["Si", 0.5023, 0.5022, 0.5795], ["Si", 0.6702, 0.8342, 0.5803], ["Si", 0.4978, 0.0021, 0.5778], ["Si", 0.6671, 0.3298, 0.5784], ["Si", 0.8324, 0.664, 0.5802], ["Si", 0.8293, 0.1628, 0.5783], ["C", 0.1688, 0.6675, 0.5659], ["C", 0.33, 0.9987, 0.5644], ["C", 0.1671, 0.169, 0.5641], ["C", 0.3345, 0.5003, 0.5657], ["C", 0.5011, 0.8342, 0.5667], ["C", 0.5027, 0.3357, 0.5647], ["C", 0.6679, 0.6671, 0.566], ["C", 0.8361, 0.9994, 0.5656], ["C", 0.665, 0.1648, 0.5644], ["C", 0.8339, 0.4989, 0.566], ["C", 0.9991, 0.8315, 0.5659], ["C", 0.9982, 0.3308, 0.5652], ["Si", 0.1668, 0.6665, 0.526], ["Si", 0.3323, 0.9986, 0.5241], ["Si", 0.1657, 0.1671, 0.524], ["Si", 0.3336, 0.5009, 0.5258], ["Si", 0.5007, 0.8331, 0.5262], ["Si", 0.5013, 0.3348, 0.5243], ["Si", 0.6669, 0.6674, 0.526], ["Si", 0.8333, 0.9991, 0.5258], ["Si", 0.6671, 0.1663, 0.5251], ["Si", 0.834, 0.5, 0.526], ["Si", 0.9988, 0.8318, 0.5259], ["Si", 0.9995, 0.3332, 0.5256], ["C", 0.1667, 0.5, 0.5121], ["C", 0.3333, 0.8333, 0.5121], ["C", 0.1667, 1.0, 0.5121], ["C", 0.3333, 0.3333, 0.5121], ["C", 0.5, 0.6667, 0.5121], ["C", 0.5, 0.1667, 0.5121], ["C", 0.6667, 0.5, 0.5121], ["C", 0.8333, 0.8333, 0.5121], ["C", 0.6667, 1.0, 0.5121], ["C", 0.8333, 0.3333, 0.5121], ["C", 0.0, 0.6667, 0.5121], ["C", 0.0, 0.1667, 0.5121], ["Si", 0.1667, 0.5, 0.4721], ["Si", 0.3333, 0.8333, 0.4721], ["Si", 0.1667, 1.0, 0.4721], ["Si", 0.3333, 0.3333, 0.4721], ["Si", 0.5, 0.6667, 0.4721], ["Si", 0.5, 0.1667, 0.4721], ["Si", 0.6667, 0.5, 0.4721], ["Si", 0.8333, 0.8333, 0.4721], ["Si", 0.6667, 1.0, 0.4721], ["Si", 0.8333, 0.3333, 0.4721], ["Si", 0.0, 0.6667, 0.4721], ["Si", 0.0, 0.1667, 0.4721], ["C", 0.1667, 0.6667, 0.4588], ["C", 0.3333, 0.0, 0.4588], ["C", 0.1667, 0.1667, 0.4588], ["C", 0.3333, 0.5, 0.4588], ["C", 0.5, 0.8333, 0.4588], ["C", 0.5, 0.3333, 0.4588], ["C", 0.6667, 0.6667, 0.4588], ["C", 0.8333, 0.0, 0.4588], ["C", 0.6667, 0.1667, 0.4588], ["C", 0.8333, 0.5, 0.4588], ["C", 0.0, 0.8333, 0.4588], ["C", 0.0, 0.3333, 0.4588], ["Si", 0.1667, 0.6667, 0.4189], ["Si", 0.3333, 0.0, 0.4189], ["Si", 0.1667, 0.1667, 0.4189], ["Si", 0.3333, 0.5, 0.4189], ["Si", 0.5, 0.8333, 0.4189], ["Si", 0.5, 0.3333, 0.4189], ["Si", 0.6667, 0.6667, 0.4189], ["Si", 0.8333, 0.0, 0.4189], ["Si", 0.6667, 0.1667, 0.4189], ["Si", 0.8333, 0.5, 0.4189], ["Si", 0.0, 0.8333, 0.4189], ["Si", 0.0, 0.3333, 0.4189], ["C", 1.0, 0.5, 0.4058], ["C", 0.1667, 0.8333, 0.4058], ["C", 0.0, 0.0, 0.4058], ["C", 0.1667, 0.3333, 0.4058], ["C", 0.3333, 0.6667, 0.4058], ["C", 0.3333, 0.1667, 0.4058], ["C", 0.5, 0.5, 0.4058], ["C", 0.6667, 0.8333, 0.4058], ["C", 0.5, 1.0, 0.4058], ["C", 0.6667, 0.3333, 0.4058], ["C", 0.8333, 0.6667, 0.4058], ["C", 0.8333, 0.1667, 0.4058], ["Si", 1.0, 0.5, 0.3658], ["Si", 0.1667, 0.8333, 0.3658], ["Si", 0.0, 0.0, 0.3658], ["Si", 0.1667, 0.3333, 0.3658], ["Si", 0.3333, 0.6667, 0.3658], ["Si", 0.3333, 0.1667, 0.3658], ["Si", 0.5, 0.5, 0.3658], ["Si", 0.6667, 0.8333, 0.3658], ["Si", 0.5, 1.0, 0.3658], ["Si", 0.6667, 0.3333, 0.3658], ["Si", 0.8333, 0.6667, 0.3658], ["Si", 0.8333, 0.1667, 0.3658], ["C", 0.1667, 0.6667, 0.3525], ["C", 0.3333, 0.0, 0.3525], ["C", 0.1667, 0.1667, 0.3525], ["C", 0.3333, 0.5, 0.3525], ["C", 0.5, 0.8333, 0.3525], ["C", 0.5, 0.3333, 0.3525], ["C", 0.6667, 0.6667, 0.3525], ["C", 0.8333, 0.0, 0.3525], ["C", 0.6667, 0.1667, 0.3525], ["C", 0.8333, 0.5, 0.3525], ["C", 0.0, 0.8333, 0.3525], ["C", 0.0, 0.3333, 0.3525], ["H", 0.1667, 0.6667, 0.3299], ["H", 0.3333, 0.0, 0.3299], ["H", 0.1667, 0.1667, 0.3299], ["H", 0.3333, 0.5, 0.3299], ["H", 0.5, 0.8333, 0.3299], ["H", 0.5, 0.3333, 0.3299], ["H", 0.6667, 0.6667, 0.3299], ["H", 0.8333, 0.0, 0.3299], ["H", 0.6667, 0.1667, 0.3299], ["H", 0.8333, 0.5, 0.3299], ["H", 0.0, 0.8333, 0.3299], ["H", 0.0, 0.3333, 0.3299], ["Si", 0.997, 0.4982, 0.9986], ["Si", 0.1622, 0.8299, 0.9999], ["Si", 0.0013, 0.0002, 0.0024], ["Si", 0.165, 0.3327, 0.9991], ["Si", 0.3333, 0.6659, 0.9993], ["Si", 0.333, 0.1678, 0.0003], ["Si", 0.5, 0.5018, 0.9989], ["Si", 0.6714, 0.8349, 0.0001], ["Si", 0.4978, 0.9956, 0.0005], ["Si", 0.6619, 0.3293, 0.0001], ["Si", 0.8323, 0.6674, 0.9992], ["Si", 0.8324, 0.1663, 0.0015], ["C", 0.1649, 0.6645, 0.0123], ["C", 0.3316, 0.9983, 0.0128], ["C", 0.1683, 0.1689, 0.0137], ["C", 0.3323, 0.4991, 0.0124], ["C", 0.5005, 0.8317, 0.0129], ["C", 0.4992, 0.3344, 0.013], ["C", 0.6666, 0.6661, 0.0129], ["C", 0.8343, 0.0012, 0.0144], ["C", 0.6636, 0.1642, 0.0134], ["C", 0.8307, 0.4981, 0.0122], ["C", 0.9982, 0.8311, 0.0138], ["C", 0.9998, 0.3344, 0.013], ["Si", 0.1661, 0.6658, 0.0526], ["Si", 0.3329, 0.9995, 0.053], ["Si", 0.1674, 0.1678, 0.0533], ["Si", 0.333, 0.4996, 0.0526], ["Si", 0.5, 0.8328, 0.0529], ["Si", 0.4999, 0.3339, 0.0529], ["Si", 0.6666, 0.6663, 0.0528], ["Si", 0.8333, 0.0, 0.0536], ["Si", 0.6659, 0.1661, 0.0533], ["Si", 0.8328, 0.4997, 0.0526], ["Si", 0.9994, 0.8324, 0.0533], ["Si", 0.0004, 0.334, 0.0529], ["C", 0.1667, 0.5, 0.0663], ["C", 0.3333, 0.8333, 0.0663], ["C", 0.1667, 1.0, 0.0663], ["C", 0.3333, 0.3333, 0.0663], ["C", 0.5, 0.6667, 0.0663], ["C", 0.5, 0.1667, 0.0663], ["C", 0.6667, 0.5, 0.0663], ["C", 0.8333, 0.8333, 0.0663], ["C", 0.6667, 1.0, 0.0663], ["C", 0.8333, 0.3333, 0.0663], ["C", 0.0, 0.6667, 0.0663], ["C", 0.0, 0.1667, 0.0663], ["Si", 0.1667, 0.5, 0.1063], ["Si", 0.3333, 0.8333, 0.1063], ["Si", 0.1667, 1.0, 0.1063], ["Si", 0.3333, 0.3333, 0.1063], ["Si", 0.5, 0.6667, 0.1063], ["Si", 0.5, 0.1667, 0.1063], ["Si", 0.6667, 0.5, 0.1063], ["Si", 0.8333, 0.8333, 0.1063], ["Si", 0.6667, 1.0, 0.1063], ["Si", 0.8333, 0.3333, 0.1063], ["Si", 0.0, 0.6667, 0.1063], ["Si", 0.0, 0.1667, 0.1063], ["C", 0.1667, 0.6667, 0.1196], ["C", 0.3333, 0.0, 0.1196], ["C", 0.1667, 0.1667, 0.1196], ["C", 0.3333, 0.5, 0.1196], ["C", 0.5, 0.8333, 0.1196], ["C", 0.5, 0.3333, 0.1196], ["C", 0.6667, 0.6667, 0.1196], ["C", 0.8333, 0.0, 0.1196], ["C", 0.6667, 0.1667, 0.1196], ["C", 0.8333, 0.5, 0.1196], ["C", 0.0, 0.8333, 0.1196], ["C", 0.0, 0.3333, 0.1196], ["Si", 0.1667, 0.6667, 0.1594], ["Si", 0.3333, 0.0, 0.1594], ["Si", 0.1667, 0.1667, 0.1594], ["Si", 0.3333, 0.5, 0.1594], ["Si", 0.5, 0.8333, 0.1594], ["Si", 0.5, 0.3333, 0.1594], ["Si", 0.6667, 0.6667, 0.1594], ["Si", 0.8333, 0.0, 0.1594], ["Si", 0.6667, 0.1667, 0.1594], ["Si", 0.8333, 0.5, 0.1594], ["Si", 0.0, 0.8333, 0.1594], ["Si", 0.0, 0.3333, 0.1594], ["C", 1.0, 0.5, 0.1726], ["C", 0.1667, 0.8333, 0.1726], ["C", 0.0, 0.0, 0.1726], ["C", 0.1667, 0.3333, 0.1726], ["C", 0.3333, 0.6667, 0.1726], ["C", 0.3333, 0.1667, 0.1726], ["C", 0.5, 0.5, 0.1726], ["C", 0.6667, 0.8333, 0.1726], ["C", 0.5, 1.0, 0.1726], ["C", 0.6667, 0.3333, 0.1726], ["C", 0.8333, 0.6667, 0.1726], ["C", 0.8333, 0.1667, 0.1726], ["Si", 1.0, 0.5, 0.2126], ["Si", 0.1667, 0.8333, 0.2126], ["Si", 0.0, 0.0, 0.2126], ["Si", 0.1667, 0.3333, 0.2126], ["Si", 0.3333, 0.6667, 0.2126], ["Si", 0.3333, 0.1667, 0.2126], ["Si", 0.5, 0.5, 0.2126], ["Si", 0.6667, 0.8333, 0.2126], ["Si", 0.5, 1.0, 0.2126], ["Si", 0.6667, 0.3333, 0.2126], ["Si", 0.8333, 0.6667, 0.2126], ["Si", 0.8333, 0.1667, 0.2126], ["C", 0.1667, 0.6667, 0.2259], ["C", 0.3333, 0.0, 0.2259], ["C", 0.1667, 0.1667, 0.2259], ["C", 0.3333, 0.5, 0.2259], ["C", 0.5, 0.8333, 0.2259], ["C", 0.5, 0.3333, 0.2259], ["C", 0.6667, 0.6667, 0.2259], ["C", 0.8333, 0.0, 0.2259], ["C", 0.6667, 0.1667, 0.2259], ["C", 0.8333, 0.5, 0.2259], ["C", 0.0, 0.8333, 0.2259], ["C", 0.0, 0.3333, 0.2259], ["H", 0.1667, 0.6667, 0.2484], ["H", 0.3333, 0.0, 0.2484], ["H", 0.1667, 0.1667, 0.2484], ["H", 0.3333, 0.5, 0.2484], ["H", 0.5, 0.8333, 0.2484], ["H", 0.5, 0.3333, 0.2484], ["H", 0.6667, 0.6667, 0.2484], ["H", 0.8333, 0.0, 0.2484], ["H", 0.6667, 0.1667, 0.2484], ["H", 0.8333, 0.5, 0.2484], ["H", 0.0, 0.8333, 0.2484], ["H", 0.0, 0.3333, 0.2484], ["O", 0.0361, 0.0197, 0.6124], ["O", 0.2839, 0.3822, 0.9039], ["O", 0.1071, 0.1655, 0.8576], ["La", 0.38, 0.7711, 0.7185], ["O", 0.445, 0.5968, 0.7309], ["O", 0.9663, 0.4311, 0.7779], ["La", 0.4499, 0.6531, 0.785], ["O", 0.9536, 0.0524, 0.9131], ["O", 0.3214, 0.7234, 0.9017], ["La", 0.5317, 0.8109, 0.9324], ["Mg", 0.0706, 0.6158, 0.7559], ["La", 0.1525, 0.2396, 0.7809], ["O", 0.7831, 0.6801, 0.6806], ["O", 0.7128, 0.443, 0.9098], ["La", 0.0529, 0.5429, 0.8195], ["O", 0.3525, 0.6346, 0.8326], ["O", 0.1268, 0.9382, 0.6699], ["O", 0.8295, 0.1665, 0.9669], ["O", 0.2777, 0.6996, 0.7675], ["La", 0.5424, 0.1679, 0.7147], ["O", 0.1229, 0.6555, 0.713], ["O", 0.681, 0.8425, 0.615], ["O", 0.2521, 0.9958, 0.9123], ["O", 0.6516, 0.7924, 0.8885], ["O", 0.214, 0.4726, 0.6675], ["Mg", 0.8113, 0.4917, 0.9474], ["La", 0.4883, 0.8509, 0.8547], ["O", 0.6568, 0.3183, 0.9648], ["La", 0.7577, 0.6398, 0.8723], ["O", 0.6221, 0.9734, 0.7404], ["O", 0.0085, 0.7554, 0.8875], ["O", 0.3727, 0.317, 0.659], ["O", 0.5369, 0.3782, 0.7144], ["O", 0.505, 0.4943, 0.6136], ["Mg", 0.9487, 0.1542, 0.8341], ["O", 0.6553, 0.0694, 0.9105], ["La", 0.0776, 0.8554, 0.7134], ["Mg", 0.9777, 0.1465, 0.9498], ["La", 0.1679, 0.5102, 0.9308], ["La", 0.7038, 0.0877, 0.784], ["O", 0.6848, 0.843, 0.9661], ["O", 0.8196, 0.4571, 0.8402], ["O", 0.0138, 0.4966, 0.6131], ["O", 0.8822, 0.8081, 0.8366], ["O", 0.3393, 0.1675, 0.9656], ["O", 0.7652, 0.0904, 0.8536], ["Mg", 0.6691, 0.1544, 0.9479], ["Mg", 0.0874, 0.2282, 0.8943], ["O", 0.1167, 0.2239, 0.7316], ["O", 0.8377, 0.0531, 0.6717], ["La", 0.3112, 0.3785, 0.7011], ["O", 0.5446, 0.453, 0.8518], ["O", 0.5002, 0.5015, 0.9642], ["O", 0.5358, 0.1541, 0.6677], ["La", 0.3067, 0.9266, 0.7854], ["Mg", 0.3338, 0.4661, 0.634], ["La", 0.9751, 0.3028, 0.6448], ["La", 0.1155, 0.9583, 0.8512], ["O", 0.9016, 0.4616, 0.6653], ["O", 0.6491, 0.3191, 0.6122], ["O", 0.4761, 0.0106, 0.6116], ["Mg", 0.2225, 0.8254, 0.8912], ["O", 0.807, 0.2815, 0.7222], ["Mg", 0.7815, 0.0047, 0.8906], ["O", 0.8399, 0.6682, 0.9644], ["La", 0.324, 0.0921, 0.6404], ["O", 0.4964, 0.994, 0.9649], ["O", 0.3119, 0.9674, 0.7361], ["O", 0.894, 0.882, 0.7367], ["O", 0.2914, 0.8873, 0.8509], ["O", 0.3946, 0.834, 0.6726], ["La", 0.6858, 0.6246, 0.7257], ["O", 0.9888, 0.3445, 0.8975], ["O", 0.6709, 0.6381, 0.7814], ["O", 0.8299, 0.6618, 0.6149], ["La", 0.1695, 0.6746, 0.6476], ["O", 0.0919, 0.3516, 0.8219], ["La", 0.4464, 0.3423, 0.9307], ["La", 0.8668, 0.0834, 0.7186], ["O", 0.5165, 0.9032, 0.8049], ["O", 0.0071, 0.0069, 0.9684], ["La", 0.3126, 0.4189, 0.8505], ["O", 0.1521, 0.3258, 0.9641], ["La", 0.9083, 0.839, 0.7874], ["Mg", 0.9252, 0.4843, 0.7047], ["O", 0.9874, 0.4962, 0.9634], ["O", 0.3342, 0.6548, 0.6151], ["La", 0.9996, 0.8631, 0.9328], ["O", 0.1713, 0.0411, 0.8001], ["O", 0.62, 0.2515, 0.7763], ["O", 0.8114, 0.1528, 0.6125], ["O", 0.1756, 0.8424, 0.6138], ["La", 0.6117, 0.4267, 0.8069], ["La", 0.6735, 0.4545, 0.649], ["La", 0.7731, 0.2962, 0.8795], ["O", 0.8729, 0.573, 0.7377], ["La", 0.8853, 0.8618, 0.6451], ["O", 0.066, 0.7413, 0.788], ["La", 0.6026, 0.9742, 0.6449], ["Mg", 0.7994, 0.3848, 0.7556], ["O", 0.1591, 0.834, 0.9653], ["Mg", 0.3264, 0.9942, 0.9492], ["O", 0.1639, 0.3275, 0.6126], ["O", 0.9083, 0.0708, 0.7946], ["O", 0.3807, 0.4077, 0.7997], ["O", 0.3364, 0.6672, 0.9646]]}, "definitions": "The barrier for holes is the channel's valence edge less the insulator's, and that for electrons is the insulator's conduction edge less the channel's. By our own rule, the glass's valence edge passes over one filled level for every 20 anions, which in oxides usually puts it 0.2 to 0.7 eV under the highest, and with nitrogen can put it further. Its conduction edge passes over up to as many empty levels that are spread over fewer than ten atoms.", "run_times": ["r²SCAN and HSE06 on the channel's crystal (8 atoms): 8 s on 16 vCPUs (Intel Xeon).", "melt, quench and vibrations of the glass with PET-MAD, 6 runs (101 atoms): 1,826 to 1,907 s each on 4 vCPUs (AMD EPYC).", "r²SCAN relaxation of the glass in the DFT code, 6 runs (101 atoms): 114 to 884 s each on 16 vCPUs (AMD EPYC, Intel Xeon).", "levels of the glass in the DFT code, once with HSE06 and twice with dielectric-dependent PBE0, 6 runs (101 atoms): 288 to 979 s each on 16 vCPUs (AMD EPYC, Intel Xeon).", "melt and quench of the insulator on the channel with PET-MAD, 10 runs (274 atoms): 724 to 2,111 s each on 16 vCPUs (AMD EPYC, Intel Xeon).", "r²SCAN relaxation of the stack in the DFT code, 10 runs (370 atoms): 243 to 831 s each on 16 vCPUs (AMD EPYC, Intel Xeon)."]}